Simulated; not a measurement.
{"subject": "Diffusion of one B adatom on monolayer WS₂", "series": ["Adatoms on monolayer WS₂, in which the adatom changes", "B adatoms on free-standing monolayers, in which the monolayer changes"], "substrate": "The cell has W₁₆S₃₂ and one adatom, in 12.68 × 12.68 Å at 60°, and is 18.6 Å high. The sheet is free-standing, with no atom held, and its unstrained r²SCAN+rVV10 lattice constant is 3.170 Å. The clean slab was relaxed in each semilocal method, also from one random shake, which found nothing lower by over 0.02 eV.", "method": {"r²SCAN+rVV10": "Plane-wave PAW in the DFT code, with a cutoff of 450 eV (the middle of a smooth one), 2 × 2 k-points centred on Γ, Gaussian smearing of 0.01 eV extrapolated to zero, and a dipole correction. Spin is collinear, with a free moment. Each site and saddle is converged to 0.03 eV/Å on DFT's own forces, and each saddle's DFT curvature along its path is negative or nearly zero, unless a doubt says otherwise. Forces had an SCF tolerance of 1e-6 eV an atom, which is looser than the default. Each energy had the default, and the program's search for lower electronic states.", "rev-vdW-DF2": "Converged in the same way at its own lattice constant (+0.1%), with a cutoff of 420 eV. Its points began at r²SCAN+rVV10's, and it had no search of its own for other sites or paths.", "PBEsol": "Converged in the same way at its own lattice constant (-0.8%), with a cutoff of 420 eV. r²SCAN+rVV10's points didn't give its barriers, so it had a search of its own, from those paths.", "HSE06+D3(BJ)": "Single points on r²SCAN+rVV10's structures, at 420 eV, with the search for lower electronic states. D3 has its published weights, under which its coefficients can jump along a path, so the barriers are HSE06's without it. Only each route's highest saddle was repeated.", "search": "The learned potential PET-MAD-S v1.6.0, corrected to this case's 30 r²SCAN+rVV10 points, proposed the structures. From 6 unlike places it found 3 sites and traced 2 paths between sites. Exchange with the surface's atoms isn't covered. Every energy here is DFT's, but which sites a saddle joins, and the stability of each point in other directions, rest on that corrected potential.", "left_out": "The energies have no zero-point or thermal part, and no spin–orbit coupling. The cell is neutral, and the surface has no defects but those named."}, "known_errors": ["Against 87 measured barriers on flat faces, mostly of metals, r²SCAN+rVV10's median error is 26% (0.08 eV), more often too high than too low, which misses our mark of 20%. Between cases that share an adatom or a substrate and differ by over 0.1 eV, it has the right order in 169 of 186 pairs, with a mean error of 47% of the mean difference. The measurements have errors too, and those of different laboratories sometimes differ severalfold. Only 9 of them aren't on metals (Ge(001), Si(001), TiO2(110), graphene), and there the median error is 31% (0.09 eV), or 26% in PBEsol.", "Against 26 measured adsorption energies of metal atoms, nearly all on metals, r²SCAN+rVV10's median error is 26% (0.53 eV; always guessing the measured median gives 15%), and it binds too strongly in 21. That misses our mark of 10%.", "A harder search from other starts, begun on another potential, was made for 10 random cases of this sort. It changed 1 of 8 barriers by over 0.03 eV (+0.03 eV), and 1 more had a value in only one of the searches. Rearranged structures are only met by chance, and it met one over 0.1 eV below the usual search's lowest in none of those cases. In one its lowest site was 0.4 eV (15%) higher.", "In 5 random cases on sheets, a wider cell changed barriers by a mean of 0.01 eV (2% of their mean size) and at most 0.02 eV, and adsorption energies by a mean of 0.03 eV (1% of their mean size) and at most 0.08 eV. In 1 case the larger cell gave no barrier."], "meanings": "An adsorption energy is from the clean slab and the free atom, and is negative where the atom binds. A barrier for hopping is the highest saddle on the lowest route that was found from the adatom's lowest site to a copy of it, less that site's energy. A structure counts as rearranged, and not as a site, if an atom of the slab has left its place, or if the adatom lies over 2 Å below where it would touch the slab from above (by covalent radii).", "doubts": ["Some of these results are doubtful; see the notes after them."], "energies_eV": {"adsorption energy": {"r²SCAN+rVV10": -2.041, "rev-vdW-DF2": -2.041, "PBEsol": -2.607, "HSE06+D3(BJ)": -2.16}, "adsorption energy in the rearranged structure": {"r²SCAN+rVV10": -3.304}}, "not_found": ["r²SCAN+rVV10 has no barrier for hopping in the easiest direction, as the paths that were tried lead down into a rearranged structure.", "PBEsol has no barrier for hopping in the easiest direction, as the paths that were tried lead down into a rearranged structure."], "agreement_between_methods": ["The adsorption energy spans 0.566 eV among these 4 methods, or 26% of their mean size.", "They agree on the sign of each energy that more than one of them gives."], "sites_and_saddles_in_r²SCAN+rVV10": {"lowest site": {"place": "0.8 Å from the site above W", "nearest_neighbours_A": "2 S at 1.82, 1 W at 2.07", "height_over_the_clean_slab's_outermost_atom_A": -0.22, "most_displaced_atom_of_the_slab": "W, by 0.55 Å", "adatom's_Bader_charge_e": 0.9, "adatom's_Hirshfeld_moment_muB": 0.01, "cell's_moment_muB": 1.0, "highest_filled_and_lowest_empty_level_at_the_sampled_k_points_from_the_vacuum_eV": {"r²SCAN+rVV10": [-5.19, -4.26], "HSE06+D3(BJ)": [-5.51, -4.0]}, "atoms_around_the_adatom_A": "B 0.00 0.00 0.00; S 0.61 -1.62 0.57; S -1.10 1.34 0.57; W 0.76 0.44 -1.88; S 2.18 1.26 -0.03; W -0.93 -2.36 -1.26; W -2.51 0.38 -1.26; S -2.57 -1.48 0.29; S 0.64 -1.58 -2.99; S -1.06 1.35 -2.99; W 2.21 -2.35 -1.32; W -0.93 3.09 -1.32; S -2.51 -1.45 -2.83; S 3.82 -1.40 0.19; S 0.70 4.01 0.19; W 3.87 0.40 -1.44; W 2.28 3.16 -1.44"}, "rearranged structure": {"energy_over_the_lowest_site_eV": -1.264, "nearest_neighbours_A": "1 S at 1.68, 2 W at 2.22, 1 W at 2.38", "height_over_the_clean_slab's_outermost_atom_A": -0.24, "most_displaced_atom_of_the_slab": "S, by 1.34 Å, with its neighbours 1 B at 1.68, 1 W at 2.79 Å", "adatom's_Bader_charge_e": 0.36, "adatom's_Hirshfeld_moment_muB": 0.09, "cell's_moment_muB": 1.0, "highest_filled_and_lowest_empty_level_at_the_sampled_k_points_from_the_vacuum_eV": {"r²SCAN+rVV10": [-5.64, -5.06]}, "atoms_around_the_adatom_A": "B 0.00 0.00 0.00; S -0.83 -0.48 1.38; W -0.20 1.71 -1.40; W 1.38 -1.03 -1.40; W -1.79 -1.03 -1.18; S -0.27 -0.15 -2.89; S 2.93 -0.12 0.19; S 1.36 2.60 0.19; S 1.37 -2.84 0.20; S -1.78 2.61 0.20; S -1.83 -2.97 0.26; S -3.49 -0.09 0.26; W 2.95 1.70 -1.39; W -0.22 -3.79 -1.32; W -3.39 1.71 -1.32; S 2.96 -0.12 -2.96; S 1.37 2.63 -2.96"}}, "in_the_other_searches": {"PBEsol": {"lowest site": {"place": "0.2 Å from the site above W", "nearest_neighbours_A": "1 S at 1.82, 2 S at 1.89, 1 W at 2.13", "size_of_the_adatom's_moment_muB": 0.05}}}, "clean_surface": {"band_edges_on_a_Γ_centred_3x3_mesh_from_the_vacuum_eV": {"r²SCAN+rVV10": [-5.95, -3.98], "HSE06+D3(BJ)": [-6.12, -3.79]}, "the_same_at_the_k_points_of_the_adatom's_runs,_which_can_miss_the_edges": {"r²SCAN+rVV10": [-5.98, -3.7], "HSE06+D3(BJ)": [-6.19, -3.47]}}, "free_atom": {"moment_muB": {"r²SCAN+rVV10": 1.0, "rev-vdW-DF2": 1.0, "PBEsol": 1.0, "HSE06+D3(BJ)": 1.0}}, "notes_on_the_results": {"doubts": ["The search met a structure in which the atom has gone beneath the surface, or displaced or reacted with its atoms, and which is 1.26 eV lower in r²SCAN+rVV10 and 1.11 eV lower in PBEsol. So any barriers are those of a metastable adatom, and the barrier to that structure, which wasn't calculated, may be lower."]}, "run_times": ["r²SCAN+rVV10 scan of a sheet's lattice constant in the DFT code (3 atoms): 13 s on 8 vCPUs (AMD EPYC).", "r²SCAN+rVV10 relaxation of a clean slab (48 atoms): 66 s on 16 vCPUs (AMD EPYC).", "search for sites and paths on the learned potential PET-MAD-S v1.6.0 (49 atoms): 123 s on 8 vCPUs (AMD EPYC).", "r²SCAN+rVV10 single points that steer the search in the DFT code, 6 runs (49 atoms): 9 to 21 s each on one H100.", "search for sites and paths on the learned potential PET-MAD-S v1.6.0, corrected to the DFT points so far, 8 runs (49 atoms): 110 to 1,113 s each on 8 vCPUs (AMD EPYC, Intel Xeon).", "r²SCAN+rVV10 points that settle a minimum, and its search for lower states, in the DFT code, 2 runs (49 atoms): 37 to 45 s each on one H100.", "r²SCAN+rVV10 points that settle a saddle, and its search for lower states, in the DFT code (49 atoms): 151 s on one H100.", "r²SCAN+rVV10 single point of a clean slab, with the search for lower states, in the DFT code (48 atoms): 67 s on 16 vCPUs (AMD EPYC).", "r²SCAN+rVV10 states of a free atom in the DFT code (1 atoms): 117 s on 8 vCPUs (AMD EPYC).", "r²SCAN+rVV10 single point of a clean slab, for its band edges, in the DFT code (48 atoms): 16 s on 32 vCPUs (Intel Xeon).", "rev-vdW-DF2 scan of a sheet's lattice constant in the DFT code (3 atoms): 23 s on 8 vCPUs (AMD EPYC).", "rev-vdW-DF2 relaxation of a clean slab, 2 runs (48 atoms): 11 to 73 s each on 16 vCPUs (AMD EPYC, Intel Xeon 6975P-C).", "rev-vdW-DF2 single point of a clean slab, with the search for lower states, in the DFT code (48 atoms): 62 s on 16 vCPUs (Intel Xeon).", "rev-vdW-DF2 states of a free atom in the DFT code (1 atoms): 83 s on 8 vCPUs (AMD EPYC).", "rev-vdW-DF2 points that settle a minimum, and its search for lower states, in the DFT code (49 atoms): 29 s on one H100.", "PBEsol scan of a sheet's lattice constant in the DFT code (3 atoms): 12 s on 8 vCPUs (AMD EPYC).", "PBEsol relaxation of a clean slab, 2 runs (48 atoms): 9 to 92 s each on 16 vCPUs (AMD EPYC, Intel Xeon).", "PBEsol single point of a clean slab, with the search for lower states, in the DFT code (48 atoms): 34 s on 16 vCPUs (AMD EPYC).", "PBEsol states of a free atom in the DFT code (1 atoms): 43 s on 8 vCPUs (AMD EPYC).", "PBEsol points that settle a minimum, and its search for lower states, in the DFT code, 5 runs (49 atoms): 40 to 76 s each on one H100.", "PBEsol single points that steer the search in the DFT code, 3 runs (49 atoms): 9 to 11 s each on one H100.", "PBEsol points that settle a saddle, and its search for lower states, in the DFT code (49 atoms): 91 s on one H100.", "HSE06+D3(BJ) single point of a clean slab, with the search for lower states, in the DFT code (48 atoms): 701 s on 32 vCPUs (AMD EPYC 9755).", "HSE06+D3(BJ) states of a free atom in the DFT code (1 atoms): 96 s on 8 vCPUs (AMD EPYC).", "HSE06+D3(BJ) single point of a clean slab, for its band edges, in the DFT code (48 atoms): 32 s on 32 vCPUs (Intel Xeon).", "HSE06+D3(BJ) single points, with the search for lower states, in the DFT code (49 atoms): 26 s on one H100."]}